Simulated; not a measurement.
{"formula": "CuIn3", "space_group": "Pnma", "property": "orbital make-up of the electronic states", "method": {"name": "r²SCAN, with Löwdin's projections of the states", "program": "our DFT code", "known_error": "In our tests on 61 crystals, our DFT code and VASP agreed within 0.05 eV on a centre and 1 point on a share nine times in ten, but another choice of orbitals often changes a share by 10 to 60% of itself, and typically moves a centre by 0.1 eV, or by 0.3 for an early metal's d and 0.7 for a metal's p."}, "notes": ["Our DFT code projects the states on free atoms' orbitals, made orthogonal by Löwdin's method, and our own script averages over energy, so counts and shares are approximate.", "A shell's centre is the mean energy of the middle 80% of its filled states, over all its element's atoms, and its marks are the means around their 10% and 90% points. Its count includes its share of the bonds, so a formally empty shell has one too.", "Energies are from the Fermi level, and states are counted down to −12 eV, or −17 for In 5s and In 5p. A shell may have gaps between its marks, so its centre is a mean and needn't be a level. Weight in a distant band can pull a mark far out, and the centre too.", "Densities of states are of both spins, and are converged to about 5%, except beside narrow peaks and in dips. Those at the Fermi level are averaged over about 0.1 eV, so beside a steep edge they take in its tail.", "The rest of the states lies in shells that aren't named, such as most elements' outer s, or in no orbital, as between the atoms. Most metals' empty p shells aren't projected on, so their neighbours' counts and shares take in part of that weight.", "These states are calculated without spin–orbit coupling, which would split In 5p."], "structure": {"cell": {"a": 7.004, "b": 8.347, "c": 5.928}, "sites": [["Cu", "4c", 0.1298, 0.25, 0.0462], ["In", "4c", 0.4949, 0.25, 0.8906], ["In", "8d", 0.1792, 0.5535, 0.8533]], "relaxed_in": "r²SCAN", "starting_structure": "a calculated one from the Alexandria database"}, "values": {"filled_shells": {"Cu 3d": {"electrons_per_atom": 9.7, "centre_eV": -3.5, "lower_mark_eV": -4.2, "upper_mark_eV": -2.7}, "In 5s": {"electrons_per_atom": 1.3, "centre_eV": -4.97, "lower_mark_eV": -8.7, "upper_mark_eV": -1.0}, "In 5p": {"electrons_per_atom": 1.9, "centre_eV": -3.7, "lower_mark_eV": -8.0, "upper_mark_eV": -0.7}}, "states_at_the_fermi_level_per_eV_per_atom": 0.36, "mean_states_per_eV_per_atom_in_ranges_from_the_fermi_level": {"−1.5 to 0 eV": 0.39, "−0.3 to 0 eV": 0.37, "0 to 0.3 eV": 0.36, "0 to 1.5 eV": 0.38}, "shares_at_the_fermi_level_percent": {"In 5p": 58, "In 5s": 28, "Cu 3d": 6, "the rest": 8}, "states_at_the_fermi_level_per_eV_per_atom_of_its_element": {"Cu 3d": 0.086, "In 5s": 0.13, "In 5p": 0.27}}, "ground_state": {"method": "r²SCAN", "program": "our DFT code", "energy_above_hull_meV_per_atom": 79, "magnetic_order": "none"}, "notes_on_the_results": {"notes": ["Within 1.5 eV of the Fermi level the density of states, per eV and atom and averaged over about 0.1 eV, is highest (0.45) at +1.45 eV. Within 1.5 eV of the Fermi level it is lowest (0.32) at +1.05 eV."]}, "run_times": {"this_property": ["Our DFT code, r²SCAN single point with density of states (16 atoms, 150 k-points, 880-point k-mesh for the density of states): 98 s on 16 vCPUs (Intel Xeon)."]}}